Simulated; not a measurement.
{"formula": "Cd3BeS4", "space_group": "I-42m", "property": "band gap under pressure", "method": {"name": "r²SCAN, from cells of slightly less and more volume with the shape and atoms relaxed, at 0 K", "program": "dft", "known_error": "In our tests of r²SCAN on nine mostly stiff crystals without moments, the gap's dE/d ln V was on average 1.0 eV from the measured one and its dE/dP 7 meV per GPa, though a soft crystal's error per GPa can be many times that."}, "notes": ["The remaining notes are on the crystal's structure and ground state.", "The gap in r²SCAN is typically 20 to 30% too narrow, by our tests."], "structure": {"cell": {"a": 5.634, "c": 11.119}, "sites": [["Cd", "2a", 0, 0, 0], ["Cd", "4d", 0, 0.5, 0.25], ["Be", "2b", 0, 0, 0.5], ["S", "8i", 0.2186, 0.2186, 0.3887]], "relaxed_in": "r²SCAN", "starting_structure": "a calculated one from the Alexandria database"}, "values": {"gap_slope_with_pressure_meV_per_GPa": 43.6, "gap_slope_with_log_volume_eV": -2.97, "least_direct_gap_slope_with_log_volume_eV": -2.97, "hydrostatic_bulk_modulus_GPa": 68.2}, "ground_state": {"method": "r²SCAN", "program": "dft", "energy_above_hull_meV_per_atom": 32, "band_gap_eV": 2.15, "magnetic_order": "none"}, "notes_on_the_results": {"notes": ["With 2% less and more volume (steps of 0.02 in ln V), and the shape and atoms relaxed, the pressure changes by +1.42 and −1.31 GPa, which is a bulk modulus of 68.2 GPa. Each 1% of volume changes a by 0.32% and c by 0.35%.", "The r²SCAN gap changes by +59 meV when squeezed and by −60 meV when stretched, so dE/d ln V is −2.97 eV and dE/dP is 43.6 meV per GPa.", "The gap stays direct, so the least direct gap has nearly the same slope."]}, "run_times": {"this_property": ["r²SCAN relaxation in a fixed cell, 5 runs (8 atoms, 245 k-points): from 12 s to 15 s (both of those: 2 steps) on 4 vCPUs (AMD EPYC), summing to 68 s.", "r²SCAN single point with band energies, 3 runs (8 atoms, 75 k-points): from 8 s (bands at 40 k-points) to 9 s (bands at 37 k-points) on 4 vCPUs (AMD EPYC), summing to 25 s.", "Together these used 6.2 vCPU-minutes."]}}